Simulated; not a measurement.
{"formula": "CrSbS2", "space_group": "R-3m", "property": "optical response and colour of a metal", "method": {"name": "r²SCAN", "program": "dft", "known_error": "In our tests on 21 metals, its reflectance near 633 nm missed the measured one by 4 percentage points in the median, but by 19 to 28 in copper, TiN and AuAl₂, and in an earlier test by 38 in VN."}, "notes": ["The spectrum is that of independent particles, without local fields or spin–orbit coupling. The free electrons' damping isn't calculated, but taken as 0.1 eV. The transitions between bands are smeared by 0.1 eV, and their lifetimes, which would smooth peaks and dips, are left out.", "A reflectance is a flat surface's at normal incidence, and the colour is that of its mirror reflection in daylight. They and ε are means over polarisations. The film is free-standing and has that mean ε, and the sunlight is AM1.5G. The sphere is far smaller than the wavelength, and a value for a range is a mean over photon energy.", "These are the figures of the magnetic order that is given, and can change much with that order. The plasma energy and colour can be far off if the moments are false.", "The lowest plasmon is taken as the first energy at which ε₁ rises through zero with an ε₂ under 2, or under 5 if that zero is sharp. The strongest peak of energy loss can lie far higher. Over 8 eV ε₁ often grazes zero, so the plasmon can be many eV wide, and another zero could have counted. Its energy hasn't been tested against measurement.", "The remaining notes are on the crystal's structure and ground state.", "Without a U, r²SCAN can turn an insulating sulfide or selenide with moments into a metal, as r²SCAN did GaV₄S₈ in our tests, though most such metals had no gap in HSE06 either.", "r²SCAN can give a metal moments that are too large, or that the real one lacks, and can choose the wrong order."], "structure": {"cell": {"a": 3.477, "c": 24.065}, "sites": [["Cr", "3a", 0, 0, 0], ["Sb", "3b", 0, 0, 0.5], ["S", "6c", 0, 0, 0.3871]], "relaxed_in": "r²SCAN", "starting_structure": "a calculated one from the Alexandria database"}, "values": {"unscreened_plasma_energy_of_free_electrons_eV": 4.91, "least_unscreened_plasma_energy_over_polarisations_eV": 1.1, "polarisation_of_plasmon_and_onset": "across c", "lowest_plasmon_eV": 19.85, "interband_onset_eV": 0.73, "reflectance_percent": {"450 nm": 44, "550 nm": 41, "633 nm": 41, "650 nm": 41}, "permittivity_at_633_nm": {"ε1": 7.4, "ε2": 10}, "interband_ε2": {"0.5 eV": 0.81, "0.75 eV": 0.9, "1 eV": 2.7, "1.25 eV": 7.3, "1.5 eV": 8.3, "2 eV": 10, "3 eV": 11, "5 eV": 7.2}, "colour_CIELAB": {"L*": 71, "a*": 1, "b*": -2, "C*": 2}, "sunlight_absorbed_by_an_opaque_piece_percent": 49, "daylight_through_a_10_nm_film_percent": 35, "width_of_hyperbolic_range_eV": 0.8, "absorption_of_a_small_sphere_in_water_um2_per_um3": {"400 to 700 nm": 17, "700 to 1350 nm": 8.9}, "mean_interband_ε2_from_800_to_2500_nm": 4.0}, "ground_state": {"method": "r²SCAN", "program": "dft", "energy_above_hull_meV_per_atom": 45, "magnetic_order": "antiferromagnetic"}, "notes_on_the_results": {"notes": ["The free electrons' plasma energy is 4.91 eV (6.0 across c and 1.1 along c). The plasmon is given for light polarised across c, where the crystal conducts best. That polarisation's ε₁ first rises through zero at 1.85 eV, but with an ε₂ of 9.5 that is too damped to count as a plasmon. The lowest zero that is sharp, or has little loss, is the plasmon at 19.85 eV.", "Up to 8 eV, the mean ε₂ of the transitions between bands has a local peak of 14 at 2.6 eV. For light polarised across c, the ε₂ of the transitions between bands first reaches 1 at 0.73 eV. A clear window, in which it stays under 1 just above the plasmon, is looked for only where the plasmon lies under 5 eV.", "At 633 nm, depending on the polarisation, it reflects 39% across c and 45% along c, a contrast of 5 points by the unrounded values.", "The absorption of a small sphere of it in water has no strong, clear peak between 0.5 and 5 eV, but rises to 70 μm² per μm³ by 5 eV. The sphere's plasmon needs ε₁ near −3.5 and a small ε₂.", "From 0.40 eV to 1.20 eV the crystal is hyperbolic: ε₁ is negative for one polarisation and positive for another, and in both larger in size than ε₂. The loss matters least at 0.68 eV, where ε is −61 + 12i across c and 14 + 0.66i along c. Its lower end is set by the positive ε₁, and just beyond it ε is 4.4 + 5.2i along c. Its upper end is set by the negative ε₁, and just beyond it ε is −8.8 + 9.0i across c."]}, "run_times": {"this_property": ["r²SCAN single point with independent-particle optics (8 atoms, 1,600 k-points, 102 bands, k·p interpolation between the k-points, spin-polarised): 68 s on 16 vCPUs (AMD EPYC)."]}}